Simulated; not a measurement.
{"formula": "VO2F", "space_group": "Pnma", "property": "Seebeck coefficient against doping and temperature", "of": {"carriers": "holes"}, "method": {"name": "Boltzmann equation at a constant relaxation time, on HSE06's bands with spin–orbit coupling, as our own script fitted them to its levels and r²SCAN's", "program": "The DFT code and BoltzTraP2 26.3.1", "known_error": "In our only tests with gaps over 1 eV in r²SCAN, on three oxides and TiCoSb, whose gaps reach 2.2 eV, it fell short of all 14 measured coefficients, typically by a third. Our checks add no k-points between the lines that a note describes, so a value can occasionally be off by several times what they show, above all where many bands cross near an edge, as in a supercell."}, "notes": ["Each mass is that of one parabolic band with as many holes and the same conductivity or Seebeck coefficient.", "While one sign of carrier conducts, the coefficient depends on how the relaxation time changes with energy, and not on its length. The second set of values has scattering in proportion to the density of states, which in doped crystals missed measurements by more, nearly always falling short, and sometimes had the wrong sign.", "Doping only moves the Fermi level in the static crystal's bands, which is crude at 10²¹ per cm³. Phonon drag and polarons are left out, and whether the crystal can be so doped or so heated isn't calculated.", "The remaining notes are on the crystal's structure and ground state.", "In our tests on thirteen oxides of pentavalent V, the gap in r²SCAN was from 13% narrower than the measured one to 30% wider, and more often wider."], "caution": "Some of these results are doubtful; see the notes after them.", "structure": {"cell": {"a": 12.562, "b": 3.554, "c": 4.208}, "sites": [["V", "4c", 0.0924, 0.25, 0.1109], ["O", "4c", 0.0927, 0.25, 0.484], ["O", "4c", 0.4373, 0.25, 0.5027], ["F", "4c", 0.2253, 0.25, 0.0048]], "relaxed_in": "r²SCAN+rVV10", "starting_structure": "a calculated one from the Materials Project"}, "values": {"net_doping_per_cm3": [1e+18, 1e+19, 1e+20, 1e+21], "seebeck_coefficient_microvolt_per_K": {"300 K": [710, 512, 314, 123], "600 K": [774, 575, 377, 180], "900 K": [811, 612, 414, 217]}, "seebeck_coefficient_with_scattering_by_density_of_states_microvolt_per_K": {"300 K": [694, 496, 298, 111], "600 K": [753, 554, 356, 158], "900 K": [783, 585, 386, 187]}, "seebeck_coefficient_by_axis_microvolt_per_K": {"a": {"300 K": [null, null, null, null], "600 K": [null, null, null, null], "900 K": [null, null, null, null]}, "b": {"300 K": [730, 532, 333, 131], "600 K": [776, 577, 378, 176], "900 K": [802, 604, 405, 205]}, "c": {"300 K": [705, 506, 309, 120], "600 K": [773, 575, 377, 182], "900 K": [814, 616, 418, 222]}}, "conductivity_over_relaxation_time_1e18_per_ohm_m_s": {"300 K": [0.012, 0.12, 1.2, 12], "600 K": [0.011, 0.11, 1.1, 11], "900 K": [0.01, 0.1, 1.0, 10]}, "conductivity_over_relaxation_time_by_axis_1e18_per_ohm_m_s": {"a": {"300 K": [null, null, null, null], "600 K": [null, null, null, null], "900 K": [null, null, null, null]}, "b": {"300 K": [0.0089, 0.089, 0.9, 10], "600 K": [0.0095, 0.095, 0.95, 9.5], "900 K": [0.0086, 0.086, 0.86, 8.3]}, "c": {"300 K": [0.025, 0.25, 2.5, 25], "600 K": [0.024, 0.24, 2.4, 23], "900 K": [0.022, 0.22, 2.2, 22]}}, "fermi_level_below_the_valence_band_top_eV": {"300 K": [-0.16, -0.1, -0.03, 0.05], "600 K": [-0.35, -0.24, -0.11, 0.03], "900 K": [-0.57, -0.39, -0.21, -0.02]}, "conductivity_mass_in_electron_masses": {"300 K": [2.4, 2.4, 2.4, 2.4], "600 K": [2.5, 2.5, 2.5, 2.6], "900 K": [2.7, 2.7, 2.7, 2.8]}, "seebeck_mass_in_electron_masses": {"300 K": [5.4, 5.4, 5.3, 4.6], "600 K": [4.4, 4.4, 4.3, 4.0], "900 K": [3.9, 3.9, 3.9, 3.7]}, "highest_power_factor_over_relaxation_time_1e10_W_per_m_K2_s": {"300 K": 19, "600 K": 36, "900 K": 47}, "doping_at_that_power_factor_per_cm3": {"300 K": 6e+20, "600 K": 1e+21, "900 K": 1e+21}, "seebeck_coefficient_at_that_power_factor_microvolt_per_K": {"300 K": 162, "600 K": 180, "900 K": 217}, "gap_of_these_bands_eV": 4.09}, "ground_state": {"method": "r²SCAN+rVV10", "program": "dft", "energy_above_hull_meV_per_atom": 8, "magnetic_order": "none"}, "notes_on_the_results": {"notes": ["The bands are r²SCAN's, corrected by a fit to HSE06's own levels at 38 k-points. Near the edges the fit misses a point that is left out of it by about 2 meV, on average.", "The bands have a gap of 4.09 eV, against a gap of 2.75 eV in r²SCAN with spin–orbit coupling.", "The sums count the calculated bands' states within 1.2 eV of the band edges, with BoltzTraP2's limit on the Fermi function's argument (fd._FD_XMAX) set to 60. For the second set, our script finds the mean squared velocity at each energy in bins of 0.005 meV, on up to eight randomly shifted k-meshes.", "BoltzTraP2 interpolated the bands from 567 k-points that symmetry leaves distinct, and misses further points near the edges by about 1 meV. The crystal's lattice planes lie up to 12.6 Å apart, so each k-point near a band edge was put on a line of 16 across the zone, at right angles to those planes. As a check, the sums were repeated with lines of half as many, and with a Fourier series that is smoother from one line to the next, each time with other random shifts. That changes the given tables of Seebeck coefficients and conductivities by 5% or less, with a coefficient's size taken as at least 86 μV/K and at most 500. Any that it changes by over 5%, or doesn't give, is null, as is an axis's coefficient wherever its conductivity is. So is any mass or power factor that rests on one, or itself changes by over 10%, or whose best doping isn't settled. The values along an axis are null wherever it conducts under 2% as well as the best, since the fit's errors of a few meV can exceed the bands' own dispersion along it.", "The values without an axis are for grains of all orientations side by side. It can conduct under 5% as well along a as it does at best, so the coefficient there is of little use.", "The highest power factor is sought among the dopings of 10¹⁷ to 10²¹ per cm³ that give the coefficient the carriers' own sign, and leave the Fermi level within 0.5 eV of the gap. At 600 and 900 K it is still rising at one of those limits.", "The remaining notes are on the crystal's structure and ground state.", "Another structure of this formula, one from the Materials Project in space group Cc, lies 8 meV per atom below the crystal."]}, "run_times": {"this_property": ["r²SCAN single point, 2 runs (16 atoms): 8 s (48 k-points) and 17 s (224 k-points) on 4 vCPUs (AMD EPYC).", "r²SCAN single point with band energies (16 atoms, 48 k-points, bands at 97 k-points): 8 s on 16 vCPUs (AMD EPYC).", "r²SCAN single point with band energies, 2 runs (16 atoms, 48 k-points): 9 s (bands at 13 k-points) and 13 s (bands at 29 k-points) on 4 vCPUs (AMD EPYC).", "r²SCAN+SOC single point with band energies, 4 runs (16 atoms, 48 k-points): from 15 s (bands at 8 k-points) to 48 s (bands at 93 k-points) on 16 vCPUs (Intel Xeon), summing to 1.9 min.", "Gaussian-process model of a hybrid's correction to the bands, 3 runs: 1 to 2 s each on 4 vCPUs (Intel Xeon), summing to 4 s.", "HSE06+SOC single point with band energies, 2 runs (16 atoms, 18 k-points, light settings): 2.1 min (bands at 12 k-points) and 2.4 min (bands at 18 k-points) on 16 vCPUs (Intel Xeon).", "r²SCAN+SOC single point with band energies, 5 runs (16 atoms, 48 k-points, bands at 89 k-points): 19 to 21 s each on 16 vCPUs (Intel Xeon), summing to 99 s.", "BoltzTraP2, band interpolation and Boltzmann transport, 3 runs (16 atoms, 16 bands): from 45 s (315 irreducible k-points) to 62 s (567 irreducible k-points) on 4 vCPUs (AMD EPYC), summing to 2.6 min.", "Together these used 2.4 vCPU-hours."]}}